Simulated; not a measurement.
{"material": "amorphous C₅₈H₄₂ at 1.944 g/cm³", "nominal_atomic_percent": {"C": 58.0, "H": 42.0}, "how_its_cells_were_made": "Learned potentials (NEPs) cooled 6 melts of about 143 atoms (starting temperature 4000 K) at 8.8 to 35 K/ps, at the stated density. Of several coolings of each, the amorphous one of lowest energy was annealed by the learned potential PET-MAD. The amorphous ones were 5 from NEP89. VASP, in r²SCAN+rVV10 without spin, then relaxed each glass's atoms at 0 K. Springs hindered gas molecules from forming while it was hot. The density is an input. So fast a quench leaves far more dangling bonds than a real film has, and the composition may really crystallise or unmix.", "remarks": ["Some of these results are doubtful; see the notes after them."], "cell": "Number 5 of 5. One cell's values scatter about the glass's.", "atoms_in_the_cell": {"C": 83, "H": 60}, "structure": {"method": "A learned potential's quench, last relaxed in r²SCAN+rVV10 by our DFT code.", "cubic_cell_side_angstrom": 9.666, "positions_angstrom": {"C": [[5.81, 2.57, 7.61], [2.63, 1.06, 6.76], [6.85, 8.47, 4.04], [2.59, 9.23, 0.26], [3.36, 2.34, 3.81], [5.97, 3.44, 1.88], [2.86, 8.46, 3.22], [3.02, 9.39, 6.52], [0.78, 6.1, 6.68], [1.4, 8.64, 2.93], [3.74, 8.43, 1.95], [2.48, 6.1, 4.3], [7.59, 3.73, 9.51], [1.31, 3.05, 7.11], [2.39, 3.83, 7.6], [5.72, 8.13, 9.3], [8.35, 4.67, 6.21], [1.1, 5.91, 4.18], [2.56, 4.92, 0.09], [5.78, 5.47, 0.29], [4.22, 8.95, 7.04], [8.27, 0.35, 7.09], [1.72, 5.61, 1.05], [5.37, 2.15, 1.44], [5.3, 5.03, 7.37], [3.7, 0.18, 1.11], [5.5, 7.93, 3.58], [5.09, 5.52, 6.03], [1.4, 2.71, 2.51], [0.48, 3.34, 1.41], [9.02, 5.6, 1.81], [6.51, 3.78, 3.28], [6.54, 0.26, 4.58], [0.01, 6.98, 4.04], [6.7, 4.32, 0.91], [3.67, 1.87, 7.19], [3.41, 4.86, 4.21], [0.57, 4.61, 3.94], [8.77, 0.95, 5.85], [4.52, 7.41, 4.53], [5.44, 5.81, 8.51], [4.76, 4.65, 4.91], [7.48, 5.4, 1.77], [0.83, 7.68, 1.91], [0.89, 2.62, 0.18], [2.99, 2.55, 2.35], [1.4, 1.76, 6.6], [5.14, 7.99, 2.23], [9.09, 8.08, 1.62], [6.16, 7.82, 1.07], [1.81, 6.95, 1.15], [3.79, 1.72, 1.35], [5.54, 1.0, 3.66], [5.45, 3.55, 4.32], [0.52, 8.41, 4.13], [2.95, 7.8, 0.73], [4.97, 1.45, 7.47], [1.22, 5.98, 8.06], [5.13, 0.13, 7.71], [6.79, 6.46, 0.85], [5.23, 7.18, 8.32], [2.12, 5.02, 8.43], [1.39, 3.56, 3.74], [9.35, 6.9, 2.49], [7.75, 1.17, 4.78], [7.5, 7.64, 5.11], [6.84, 5.24, 3.13], [0.34, 1.4, 5.66], [5.93, 9.36, 8.78], [6.12, 1.13, 2.27], [8.92, 6.09, 6.38], [4.69, 7.61, 7.07], [3.63, 3.24, 7.45], [9.02, 0.37, 9.39], [2.68, 3.54, 4.42], [8.29, 6.66, 7.62], [9.25, 0.05, 8.14], [3.2, 7.31, 4.1], [5.01, 3.66, 7.57], [4.81, 2.21, 4.26], [0.44, 4.87, 1.39], [8.62, 6.91, 5.13], [4.78, 6.86, 5.9]], "H": [[1.27, 9.66, 2.57], [8.9, 4.05, 5.51], [8.81, 9.04, 2.04], [2.63, 9.44, 8.86], [8.7, 7.62, 7.89], [7.32, 4.73, 5.88], [4.7, 1.92, 5.32], [7.44, 3.2, 3.44], [7.43, 5.63, 3.95], [3.34, 3.56, 2.12], [6.89, 7.6, 5.99], [8.35, 4.16, 7.17], [7.51, 6.63, 0.05], [7.22, 6.74, 7.53], [7.19, 1.39, 2.27], [7.24, 4.05, 8.54], [6.45, 0.45, 9.35], [2.55, 3.44, 5.47], [2.81, 1.45, 4.16], [9.14, 3.02, 1.71], [6.05, 0.12, 5.54], [6.96, 8.53, 1.24], [7.3, 2.14, 5.05], [0.96, 6.75, 8.77], [7.49, 8.55, 3.17], [0.35, 3.51, 7.1], [4.72, 0.3, 3.54], [6.87, 2.57, 7.54], [2.37, 8.65, 6.07], [7.64, 2.65, 9.53], [5.67, 2.06, 0.39], [1.16, 7.06, 6.32], [0.2, 2.73, 9.02], [3.51, 2.06, 0.35], [0.03, 0.12, 0.51], [5.9, 5.78, 3.15], [3.7, 4.96, 3.14], [0.99, 1.7, 2.64], [0.57, 1.74, 4.65], [1.28, 5.32, 6.14], [9.21, 4.56, 3.65], [8.69, 7.87, 0.65], [6.05, 0.17, 1.8], [1.87, 2.93, 9.52], [4.56, 0.05, 0.49], [8.59, 4.13, 9.61], [8.51, 5.97, 8.43], [1.6, 9.48, 0.61], [7.75, 9.1, 6.81], [7.49, 0.97, 7.52], [9.33, 9.07, 4.1], [3.6, 7.27, 0.05], [1.0, 8.62, 5.08], [1.0, 1.57, 0.4], [4.87, 5.51, 0.88], [8.28, 1.34, 3.84], [8.15, 0.92, 0.04], [3.27, 4.15, 0.35], [0.49, 9.18, 7.87], [3.14, 9.34, 3.79]]}}, "density": {"method": "It's an input.", "g_per_cm3": 1.94}, "pressure": {"method": "The static pressure at that density, in r²SCAN+rVV10 by our DFT code.", "known_error": "It was within 1.5 GPa of VASP's in 19 films. It depends on the quench, and isn't a prediction of a deposited film's stress.", "gpa": 8.5}, "thermal_conductivity": {"method": "Calculated by the harmonic theory of Allen and Feldman, in r²SCAN+rVV10 without spin, by our plane-wave PAW DFT code. That relaxed the cell's atoms again at its volume, to 0.003 eV/Å, and found its force constants by perturbation theory, at 500 eV and the k-point (¼, ¼, ¼). They were interpolated to 4×4×4 wavevectors. The long-ranged forces of the Born charges are left out in this cell, where the filled and empty levels at that k-point, which may be a defect's, lie within 0.5 eV, and the levels there are smeared by 0.05 eV. A mode's diffusivity sums its couplings to the others by the heat flux, and we gave that sum's delta function a Gaussian's standard deviation of 2.5 meV, which is four spacings of the lower half of the modes. The modes have Bose–Einstein statistics, and the structure is frozen at every temperature. Anharmonicity, the long free paths of sound waves, any electrons' heat and a film's interfaces are left out.", "known_error": "It failed its check, and can read far too low. For 17 films of silicon nitride, silicon and carbon at room temperature, it gave a median 0.7 of the measured value, and 0.4 to 1.0 for eight in ten. It told them apart no better than one constant does. Hydrogenated silicon came out at a third of the measured value, and a bulk diamond-like carbon at under a tenth. Three carbon films read 0.8 to 1.5 at room temperature, and 0.4 to 0.9 at 100 K.", "cautions": ["Some of these results are doubtful; see the notes after them."], "at_300_k_w_per_m_k": 1.08, "along_x_y_and_z_at_300_k_w_per_m_k": [1.06, 1.27, 0.913], "by_temperature_w_per_m_k": {"100 K": 0.379, "150 K": 0.599, "200 K": 0.789, "250 K": 0.95, "300 K": 1.08, "400 K": 1.29, "500 K": 1.42, "600 K": 1.52}, "notes_on_the_results": {"cautions": ["In this cell, halving or doubling the Gaussian changes the value at 100 K by 12%."]}}, "notes_on_the_results": {"remarks": ["1 of the 6 melts ended with crystallites or stacked layers, and is left out."]}, "run_times": ["r²SCAN+rVV10 relaxation, perturbation theory and Allen–Feldman sums in our DFT code (143 atoms): 661 s on 16 vCPUs (AMD EPYC)."]}